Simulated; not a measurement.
{"formula": "LiAmSiO4", "space_group": "P2_1/c", "property": "relaxed structure and formation energy", "method": {"name": "r²SCAN", "program": "dft", "known_error": "On compounds of Pa to Cm in our tests, with or without rVV10, it missed over 50 measured formation enthalpies by 0.07 to 0.08 eV per atom and 147 volumes by 2.2% on average."}, "notes": ["DFT took every step of the relaxation. No distortion of lower symmetry was looked for, except any that an order of spins or orbitals brings, so the crystal may be unstable against one.", "The values with spin–orbit coupling rest on a further run, with no atom moved and the spins started along c. All the others leave it out. With Pa to Cm we haven't tested the coupling's effect on the formation energy against measurement, and it can differ much between functionals and between programs.", "The hull is built from a list of measured and predicted phases of these elements, in the same method. Most of those were relaxed by a learned potential and then loosely by DFT, which in a few left the potential's cell as it was.", "In our tests the cohesive energies of Th to Cm missed by up to 1 eV per atom.", "The density takes Am's mass number as 243.", "A label such as O1 counts that element's sites, in the structure's order.", "Nearly all the compounds of Am from which the hull is built are copies of like elements' compounds, so a missing competing phase is likelier than usual.", "A partly filled 5f shell has several states in r²SCAN, and a calculation can end in one that is up to 0.1 eV per atom above the lowest, with another gap and another ranking of the magnetic orders. In our tests against measurement, r²SCAN bound trivalent americium too weakly, by about 0.8 eV for each Am atom, and tetravalent by 0.4. So it can make americium divalent where it really isn't.", "The moments on americium are the spins alone, without the orbital moment. In trivalent americium, the usual kind, the orbital moment cancels the spin, so americium may really have no moment.", "Americium has no stable isotope, so this crystal is radioactive.", "Its two gaps alone don't show whether spin–orbit coupling has inverted the bands.", "With spin–orbit coupling a gap in r²SCAN is usually too narrow, unless the bands are inverted, so it needn't be nearer the real one than the gap without.", "r²SCAN can choose the wrong magnetic order, or give one to a crystal that really has none."], "structure": {"cell": {"a": 5.542, "b": 6.289, "c": 11.079, "beta": 112.52}, "sites": [["Li", "4e", 0.0698, 0.1341, 0.4281], ["Am", "4e", 0.4482, 0.6231, 0.6485], ["Si", "4e", 0.0875, 0.6529, 0.3572], ["O", "4e", 0.1715, 0.6614, 0.9685], ["O", "4e", 0.2154, 0.065, 0.9417], ["O", "4e", 0.2276, 0.1406, 0.2204], ["O", "4e", 0.2271, 0.6611, 0.2507]], "relaxed_in": "r²SCAN", "before_relaxation": {"source": "a guess, made by putting other elements into another crystal's structure, with its cell estimated from like compounds, by learned potentials and a fit to DFT's volumes", "space_group": "P2_1/c", "cell": {"a": 5.534, "b": 6.352, "c": 11.083, "beta": 113.69}, "sites": [["Li", "4e", 0.0738, 0.1323, 0.427], ["Am", "4e", 0.442, 0.6156, 0.6506], ["Si", "4e", 0.0901, 0.6528, 0.3572], ["O", "4e", 0.1736, 0.6635, 0.9695], ["O", "4e", 0.2145, 0.0661, 0.9409], ["O", "4e", 0.2284, 0.1427, 0.2241], ["O", "4e", 0.233, 0.6637, 0.2532]]}}, "values": {"formation_energy_eV_per_atom": -3.007, "energy_above_hull_meV_per_atom": 12, "cohesive_energy_eV_per_atom": 5.85, "band_gap_eV": 0.8, "gap_is_direct": false, "least_direct_gap_eV": 0.81, "density_g_per_cm3": 6.37, "volume_Å3_per_atom": 12.74, "magnetic_order": "antiferromagnetic", "kind_of_order_is_decided_in_this_method": true, "net_moment_μB_per_formula_unit": 0.0, "formation_energy_with_spin_orbit_eV_per_atom": -3.024, "band_gap_with_spin_orbit_eV": 0.47, "dimensions_of_bonding": 3, "is_polar": false, "nearest_neighbours_Å": {"Si–O": 1.63, "Li–O": 1.94, "Am–O": 2.36}, "neighbours": {"Li": "5 O (4 at 1.94 to 2.07 and 1 at 2.76 Å) and 1 Li at 2.63 Å", "Am": "7 O at 2.36 to 2.48 Å", "Si": "4 O (2 at 1.63, 1 at 1.64 and 1 at 1.66 Å) [SiO₄ tetrahedron, angles 102 to 116°]", "O1": "1 Si at 1.63 Å, 2 Li at 1.94 and 2.07 Å and 1 Am at 2.41 Å", "O2 and O4": "1 Si at 1.64 to 1.66 Å, 1 Li at 2.04 Å and 2 Am at 2.39 to 2.48 Å", "O3": "1 Si at 1.63 Å, 2 Am at 2.36 and 2.37 Å and 1 Li at 2.76 Å"}, "shortest_distances_of_other_pairs_Å": {"Li–Si": 2.94, "Li–Am": 3.07, "Am–Si": 3.08, "Am–Am": 3.78, "Si–Si": 3.83}, "lowest_mixture_of_other_formulas": [{"formula": "Am2SiO5", "space_group": "P2_1/c", "share_of_atoms": 0.571, "formation_energy_eV_per_atom": -3.233, "structure_is_by_analogy": true}, {"formula": "Li2SiO3", "space_group": "Cmc2_1", "share_of_atoms": 0.429, "formation_energy_eV_per_atom": -2.734, "structure_is_from": "the Materials Project"}], "energy_above_that_mixture_meV_per_atom": 12}, "notes_on_the_results": {"notes": ["Through its 5 O, Li shares edges with 1 Li, 2 Am and 1 Si, and corners with 4 Am and 3 Si. Through its 7 O, Am shares edges with 2 Li, 3 Am and 2 Si, and corners with 4 Li and 3 Si. Through its 4 O, Si shares edges with 1 Li and 2 Am, and corners with 3 Li and 3 Am.", "The formation energy is relative to bcc Li, distorted double hcp Am (antiferromagnetic in r²SCAN, unlike the real metal), diamond Si and O₂ molecules.", "Another structure of this formula, one built by analogy with a form of LiTmSiO₄, in space group Pnma, lies 23 meV per atom above the crystal.", "The relaxed crystal is itself among the listed phases, one built by analogy with a form of LiYSiO₄.", "The band gap is indirect, from the zone-boundary point k = (0, 0.5, 0) to the zone-boundary point k = (0.5, 0.5, 0). The least direct gap lies at the zone-boundary point k = (0.5, 0.5, −0.5). r²SCAN puts the filled 5f levels of americium too high and the empty ones too low, so the real gap may be much wider than r²SCAN's, as it was by 1.5 to 2 eV in our tests of three dioxides. Here k is in the reciprocal axes of the conventional cell."]}, "run_times": {"relaxation_and_ground_state": ["r²SCAN single point (28 atoms, 24 k-points, spin-polarised): 2.2 min on 4 vCPUs (Intel Xeon).", "r²SCAN single point, 18 runs (spin-polarised): from 45 s (28 atoms, 64 k-points, light settings) to 3.5 min (28 atoms, 108 k-points) on 16 vCPUs (Intel Xeon), summing to 27 min.", "r²SCAN relaxation (28 atoms, 75 k-points, spin-polarised, 9 steps): 2.4 min on 16 vCPUs (AMD EPYC).", "r²SCAN single point with band energies, 3 runs (28 atoms, spin-polarised): from 38 s (36 k-points, bands at 16 k-points) to 3.4 min (108 k-points, bands at 202 k-points) on 16 vCPUs, summing to 5.0 min.", "r²SCAN+SOC single point with band energies, 2 runs (28 atoms, 36 k-points): 1.9 min (bands at 16 k-points) and 24 min (with a search for the band edges over many further k-points) on 16 vCPUs.", "Together these used 16 vCPU-hours."]}}